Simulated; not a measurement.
{"formula": "Bi2MgF12", "space_group": "P-1", "property": "refractive index and optical absorption", "method": {"name": "r²SCAN+rVV10 by independent particles, moved to HSE06's gap, without excitons, local fields, phonons or spin–orbit coupling", "program": "dft", "known_error": "In our tests on 54 crystals with direct gaps over 1.2 eV, it missed the refractive index measured below the gap by 3% on average, while Abbe numbers were about a quarter too high, and absorption near the edge was often only half the measured."}, "notes": ["Local fields would lower the index and the absorption most for light polarised perpendicular to its layers. In our tests on four layered semiconductors, that index less the one within the layers was 0.2 to 0.6 too high, so a large birefringence may be half the real one, and a small one many times too small or of the wrong sign. If p, d or f levels of Bi form a band edge, spin–orbit coupling mixes them, which can brighten a weak or forbidden transition, though not one that parity forbids, and can shrink the spread between polarisations.", "The onsets rest on HSE06's gap, which is too narrow in such halides, and leave out excitons, which lower a real edge and so take back part of that error. In our tests on five, that gap lay from 1.5 eV under the measured edge of absorption to 0.3 above it.", "The remaining notes are on the crystal's structure and ground state.", "The gap of a halide in r²SCAN+rVV10 is typically 25 to 35% too narrow, by our tests."], "caution": "The crystal's structure or ground state is in some doubt; see the notes after the results.", "structure": {"cell": {"a": 4.993, "b": 5.431, "c": 8.578, "alpha": 74.06, "beta": 89.55, "gamma": 63.44}, "sites": [["Bi", "2i", 0.2657, 0.5171, 0.7271], ["Mg", "1a", 0, 0, 0], ["F", "2i", -0.0012, 0.7433, 0.8737], ["F", "2i", 0.0507, 0.2481, 0.4617], ["F", "2i", 0.0633, 0.2571, 0.8044], ["F", "2i", 0.4433, 0.7539, 0.0599], ["F", "2i", 0.4455, 0.7507, 0.3805], ["F", "2i", 0.4688, 0.759, 0.7126]], "relaxed_in": "r²SCAN+rVV10", "starting_structure": "a guess, made by putting other elements into another crystal's structure, and relaxing or resizing it with learned potentials"}, "values": {"refractive_index_at_long_wavelengths": 1.6, "electronic_permittivity": 2.55, "refractive_index_at_589_nm": 1.62, "refractive_index_at_589_nm_by_polarisation": {"at 40° from c": 1.61, "at 25° from b": 1.62, "at 28° from a": 1.64}, "birefringence_at_long_wavelengths": 0.027, "birefringence_at_589_nm": 0.029, "abbe_number": 33, "onset_of_direct_absorption_at_1_per_μm_eV": 4.63, "onset_above_band_gap_eV": 0.04, "onset_of_direct_absorption_at_10_per_μm_eV": 5.01, "direct_absorption_at_589_nm_per_μm": 0, "efficiency_of_an_ideal_solar_cell_0.5_μm_thick_by_direct_absorption_percent": 0.0}, "ground_state": {"method": "r²SCAN+rVV10", "program": "dft", "energy_above_hull_meV_per_atom": 0, "magnetic_order": "none"}, "notes_on_the_results": {"notes": ["Every transition is moved up by 1.43 eV, which makes the least direct gap 4.59 eV, as in HSE06. That is also its band gap.", "The transition across r²SCAN+rVV10's least direct gap, at Γ, is weak: its Kane energy 2|p|²/m is 0.43 eV, as a mean over polarisations. The first transition at that point whose mean Kane energy is 1 eV or more lies 0.17 eV higher.", "Some polarisation reaches 1 per μm at 4.59 eV, and at 4.77 eV all of them do, a spread of 0.18 eV. The first polarisation lies at 22° from b and the last at 37° from c, 89° apart.", "Up to 12 eV, the mean ε₂, smoothed, has peaks of 1.7 at 5.5 eV and 6.5 at 8.7 eV.", "The remaining notes are on the crystal's structure and ground state.", "Learned potentials relaxed some other structures of this formula and put them higher, and DFT didn't calculate them, so one may still be lower."]}, "run_times": {"this_property": ["HSE06 single point (15 atoms, 32 k-points): 13 s on 16 vCPUs (AMD EPYC).", "r²SCAN+rVV10 single point with independent-particle optics, 2 runs (15 atoms, 90 k-points): 15 s (1 k-point for the optics, 24 empty bands) and 65 s (44 empty bands) on 16 vCPUs (AMD EPYC).", "Together these used 25 vCPU-minutes."]}}